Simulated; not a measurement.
{"formula": "AgNbO3", "space_group": "Cmcm", "property": "spin–orbit splittings at the band edges", "method": {"name": "r²SCAN with spin–orbit coupling", "program": "dft", "known_error": "In our tests on 11 semiconductors with no atom heavier than tellurium, r²SCAN's split-off energies were typically 5% under the measured ones (in Carrier and Wei, arXiv:cond-mat/0403409), while its gaps are usually too narrow, and its spin splittings have had only one test against measurement (Sakano et al., arXiv:1205.3005)."}, "notes": ["The bands, and so the gap, were made self-consistent with spin–orbit coupling, with no atom moved.", "The crystal has an inversion, which with time reversal keeps every level twofold, so no band's spins are split.", "Coordinates of k are in the reciprocal axes of the conventional cell.", "The remaining notes are on the crystal's structure and ground state.", "A real form can lie above another if it is made at high pressure or temperature. DFT can also misrank two forms, as r²SCAN puts rutile above anatase, and hcp Co above bcc.", "r²SCAN puts Cu's and Ag's filled d levels too high, so such a compound's gap is typically 0.8 to 1.5 eV too narrow, and can close."], "structure": {"cell": {"a": 7.806, "b": 7.871, "c": 7.885}, "sites": [["Ag", "4c", 0, 0.0043, 0.25], ["Ag", "4c", 0, 0.5061, 0.25], ["Nb", "8d", 0.25, 0.25, 0], ["O", "8e", 0.2091, 0, 0], ["O", "8f", 0, 0.2888, 0.0343], ["O", "8g", 0.2153, 0.7436, 0.25]], "relaxed_in": "r²SCAN", "starting_structure": "a calculated one from the Materials Project"}, "values": {"r²SCAN_gap_without_the_coupling_eV": 1.41, "r²SCAN_gap_with_the_coupling_eV": 1.35, "valence_top_at": "zone-boundary point k = (0, 1, 0)", "conduction_bottom_at": "zone-boundary point k = (0, 1, 0)", "valence_spin_splitting_meV": 0, "valence_spin_splitting_coefficient_α_eV_Å": 0, "conduction_spin_splitting_meV": 0, "conduction_spin_splitting_coefficient_α_eV_Å": 0}, "measured": ["Measured on AgNbO3 (Pbcm): band gap 2.8 eV (polycrystal, UV-vis absorption).", "Measured on AgNbO3 (phase not stated): band gap 2.9 eV.", "Measured on AgNbO3 (perovskite): band gap 2.8 eV."], "ground_state": {"method": "r²SCAN", "program": "dft", "energy_above_hull_meV_per_atom": 25, "magnetic_order": "none"}, "notes_on_the_results": {"notes": ["Without the coupling, the valence edge at the zone-boundary point k = (0, 1, 0) has three levels within 151 meV. With it, the second pair of levels there lies 48 meV lower than the first, and the third 181 meV lower. The closest fit to one threefold level has a split-off energy of 95 meV. That doesn't count as a value, since without the coupling another level lies only 62 meV beyond them, and may be among those pairs.", "Without the coupling, the conduction edge isn't a threefold level that lies clear of the other bands, so it gets no split-off energy.", "The remaining notes are on the crystal's structure and ground state.", "The crystal lies 25 meV per atom above another structure of this formula, one built by analogy in space group C2/m."]}, "run_times": {"this_property": ["r²SCAN+SOC single point with band energies (20 atoms, 32 k-points, with a search for the band edges over many further k-points): 4.3 min on 16 vCPUs (AMD EPYC)."]}}